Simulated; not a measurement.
{"formula": "Sr2BiPuO6", "space_group": "C2/m", "property": "relaxed structure and formation energy", "method": {"name": "r²SCAN", "program": "dft", "known_error": "On compounds of Pa to Cm in our tests, with or without rVV10, it missed over 50 measured formation enthalpies by 0.07 to 0.08 eV per atom and 147 volumes by 2.2% on average."}, "notes": ["A learned potential took the relaxation's first steps, and DFT finished it. No distortion of lower symmetry was looked for, except any that an order of spins or orbitals brings, so the crystal may be unstable against one.", "The values with spin–orbit coupling rest on a further run, with no atom moved and the spins started along c. All the others leave it out. With Pa to Cm we haven't tested the coupling's effect on the formation energy against measurement, and it can differ much between functionals and between programs.", "The hull is built from a list of measured and predicted phases of these elements, in the same method. Most of those were relaxed by a learned potential and then loosely by DFT, which in a few left the potential's cell as it was.", "In our tests the cohesive energies of Th to Cm missed by up to 1 eV per atom.", "Without spin–orbit coupling, which lowers free atoms of Tl, Pb, Bi and Po, the cohesive energy is too high.", "The density takes Pu's mass number as 244.", "A label such as O1 counts that element's sites, in the structure's order.", "Our list of phases has no other structure of this formula, so none was compared.", "A partly filled 5f shell has several states in r²SCAN, and a calculation can end in one that is up to 0.1 eV per atom above the lowest, with another gap and another ranking of the magnetic orders.", "The moments on plutonium are the spins alone, without the orbital moment, which opposes the spin and is usually as large or larger. The real moments on plutonium, and their order, may be quite different, or they may vanish.", "Plutonium has no stable isotope, so this crystal is radioactive.", "Its gap is called direct or indirect in the zone of the magnetic cell, which is twice as large as the crystal's primitive cell and folds its bands. r²SCAN puts the filled 5f levels of plutonium too high and the empty ones too low, so the real gap may be much wider than r²SCAN's, as it was by 1.5 to 2 eV in our tests of three dioxides.", "With spin–orbit coupling a gap in r²SCAN is usually too narrow, so it needn't be nearer the real one than the gap without.", "r²SCAN can choose the wrong magnetic order, or give one to a crystal that really has none."], "values": {"formation_energy_eV_per_atom": -2.683, "energy_above_hull_meV_per_atom": 59, "cohesive_energy_eV_per_atom": 5.3, "band_gap_eV": 1.28, "gap_is_direct": true, "least_direct_gap_eV": 1.28, "density_g_per_cm3": 7.56, "volume_Å3_per_atom": 15.91, "magnetic_order": "antiferromagnetic", "kind_of_order_is_decided_in_this_method": true, "net_moment_μB_per_formula_unit": 0.0, "formation_energy_with_spin_orbit_eV_per_atom": -2.667, "band_gap_with_spin_orbit_eV": 1.15, "dimensions_of_bonding": 3, "is_polar": false, "nearest_neighbours_Å": {"Pu–O": 2.14, "Bi–O": 2.32, "Sr–O": 2.5}, "neighbours": {"Sr": "7 O (5 at 2.50 to 2.60 and 2 at 3.16 Å) [5 more O at 3.50 to 3.60 Å]", "Bi": "6 O (4 at 2.32 and 2 at 2.36 Å) [BiO₆ octahedron, angles 85 to 95°]", "Pu": "6 O (4 at 2.14 and 2 at 2.15 Å) [PuO₆ octahedron, angles 87 to 93°]", "O1": "1 Pu at 2.15 Å, 1 Bi at 2.36 Å and 3 Sr (1 at 2.50 and 2 at 3.16 Å)", "O2": "1 Pu at 2.14 Å, 1 Bi at 2.32 Å and 2 Sr at 2.58 and 2.60 Å"}, "shortest_distances_of_other_pairs_Å": {"Sr–Pu": 3.6, "Sr–Bi": 3.62}, "lowest_mixture_of_other_formulas": [{"formula": "Sr2Pu2O7", "space_group": "P-1", "share_of_atoms": 0.55, "formation_energy_eV_per_atom": -3.243, "structure_is_by_analogy": true}, {"formula": "Sr2Bi2O5", "space_group": "Pnma", "share_of_atoms": 0.45, "formation_energy_eV_per_atom": -2.13, "structure_is_from": "the Materials Project"}], "energy_above_that_mixture_meV_per_atom": 59}, "structure": {"cell": {"a": 10.474, "b": 6.089, "c": 6.095, "beta": 125.06}, "sites": [["Sr", "4i", 0.2489, 0, 0.7254], ["Bi", "2a", 0, 0, 0], ["Pu", "2d", 0, 0.5, 0.5], ["O", "4i", 0.2641, 0, 0.1496], ["O", "8j", 0.0668, 0.2578, 0.3288]], "relaxed_in": "r²SCAN", "before_relaxation": {"source": "a calculated one, made by putting other elements into a structure from the Materials Project or the Crystallography Open Database and relaxing it with the learned potential PET-OMat", "space_group": "C2/m", "cell": {"a": 10.547, "b": 6.159, "c": 6.127, "beta": 125.02}, "sites": [["Sr", "4i", 0.2487, 0, 0.7235], ["Bi", "2a", 0, 0, 0], ["Pu", "2d", 0, 0.5, 0.5], ["O", "4i", 0.2667, 0, 0.1512], ["O", "8j", 0.0671, 0.2587, 0.3305]]}}, "notes_on_the_results": {"notes": ["Through its 7 O, Sr shares edges with 4 Sr, 3 Bi and 3 Pu, and corners with 2 Sr, 1 Bi and 1 Pu. Through its 6 O, Bi shares edges with 6 Sr, and corners with 2 Sr and 6 Pu. Through its 6 O, Pu shares edges with 6 Sr, and corners with 2 Sr and 6 Bi.", "The formation energy is relative to fcc Sr (ferromagnetic in r²SCAN, unlike the real metal; the moments lower that metal by about 8 meV per Sr atom), rhombohedral Bi, distorted δ-Pu (not its usual form, antiferromagnetic in r²SCAN, unlike the real metal) and O₂ molecules.", "Spin–orbit coupling changes the gap by at most a third, and on average narrows the direct gaps by under a third of the least one, so the bands are taken not to be inverted by it."]}, "run_times": {"relaxation_and_ground_state": ["The learned potential PET-OMat, first guess at the structure, which DFT may not use (10 atoms): 8 s on 4 vCPUs (Intel Xeon).", "r²SCAN single point, 4 runs (10 atoms): from 26 s (5×5×5 k-mesh, light settings) to 76 s (4×4×4 k-mesh, spin-polarised) on 4 vCPUs (Intel Xeon), summing to 3.0 min.", "r²SCAN single point, 13 runs (spin-polarised): from 26 s (10 atoms, 6×6×6 k-mesh) to 8.3 min (20 atoms, 108 k-points) on 16 vCPUs (Intel Xeon), summing to 34 min.", "r²SCAN relaxation, 2 runs (spin-polarised): 48 s (10 atoms, 5×5×5 k-mesh, 7 steps) and 8.5 min (20 atoms, 32 k-points, 6 steps) on 16 vCPUs (Intel Xeon).", "r²SCAN relaxation, with its SCF unconverged (20 atoms, 32 k-points, spin-polarised): 84 s on 16 vCPUs (Intel Xeon).", "r²SCAN single point with band energies, 3 runs (20 atoms, spin-polarised): from 3.7 min (24 k-points, bands at 12 k-points) to 11 min (108 k-points, bands at 144 k-points) on 16 vCPUs (Intel Xeon), summing to 23 min.", "r²SCAN+SOC single point with band energies, 2 runs (20 atoms, 24 k-points): 14 min (bands at 12 k-points) and 38 min (with a search for the band edges over many further k-points) on 16 vCPUs (Intel Xeon).", "Together these used 32 vCPU-hours."]}}